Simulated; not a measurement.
{"what": "the N 1s, Zr 3d, W 4f and O 1s XPS lines at a defect", "defect": "N in place of O", "place": "in the electrode's outer plane at interface 1", "stack": "orthorhombic Hf₀.₅Zr₀.₅O₂ between W(001) electrodes with 6.0 more O per nm²", "series": ["XPS lines: N in place of O, in a stack of orthorhombic Hf₀.₅Zr₀.₅O₂ between W(001) electrodes with 6.0 more O per nm², by its depth", "XPS lines: Impurities in place of O at interface 1, in a stack of orthorhombic Hf₀.₅Zr₀.₅O₂ between W(001) electrodes with 6.0 more O per nm², by the element", "XPS lines: N in place of O at the interface, for orthorhombic Hf₀.₅Zr₀.₅O₂ between electrodes, by the electrode"], "model": "The clean cell has 274 atoms and an area of 133 Å², with sides of 11.4 and 11.7 Å. It repeats the electrode and the oxide with no vacuum, so it's a shorted capacitor with two interfaces, whose outer planes of metal are 18.6 Å apart. The electrode is 6 atomic planes of bcc W(001). It's strained by +3.0% and −1.2% in the plane, to fit the oxide, which has r²SCAN's lattice. The oxide has 8 O atoms beyond its formula for each interface. Its interior is polarised across the layers, from interface 2 towards interface 1, and its planes of Hf and Zr alternate. From interface 1 to 2, its planes of 10 cations have 18, 20, 20, 20, 20, 20 and 18 O atoms before, between and after them. The learned potential PET-MAD annealed its faces from 2200 K, with springs that kept the electrode whole and the layers from mixing. r²SCAN took the lowest of 3 such stacks, tried 14 local disturbances on it (none of the last round lowered it by over 0.06 eV), and relaxed its atoms and period. It is one model, and a real interface has many structures. ", "method": "XPS binding energies by ΔSCF in VASP 6.6.1, with plane waves to 420 eV and PAW potentials, in the meta-GGA r²SCAN, the meta-GGA LAK and the GGA PBEsol, each self-consistent. A binding energy is the total energy with one core electron taken from one atom, less the ground state's, with the atoms held. The valence electrons relax about the hole. The hole is spherical and has no spin, and the other core electrons are frozen, so there are no multiplets, spin–orbit splittings, satellites or widths. The structures were relaxed beforehand in our DFT code's r²SCAN. The runs have the one k-point (¼, ¼, 0), 0.2 eV of Gaussian smearing and no spin. The electron goes to the Fermi level, so the cell stays neutral. The hole's periodic images are removed by this study's own model of a Gaussian charge between grounded plates, with the oxide's calculated optical permittivity. The metal's electrons screen the hole, partly on its own atom, whose gain is counted in the bands within about 1 eV of the Fermi level. Holes are made only in the metal and within about 5.5 Å of it, since in so small a cell a further one and its images can pull the oxide's conduction band down to the Fermi level. The defect has the lowest form that a search found near its site, from starts that were built by rule or proposed by learned potentials. It's named as it was built, and its bonds show what it became. Only a few of the added and near atoms have a hole. Most near ones were picked for a bond to an added atom or for the largest change of their potential in our DFT code, so they aren't typical. The Fermi level sets its charge. Its own images are removed by that model too, with the static permittivity and a charge that is fitted to the far atoms' levels. The PAW files are Hf_sv_GW, N, O, W_sv_GW and Zr_sv. Where mixing didn't settle, a run went on by direct minimisation, and any error from FEXCP is that first try's.", "known_errors": "Against measurements, this study's HSE06 values (r²SCAN's at metals) were off on average by 0.32 eV (28.4%) in 55 shifts of atoms at interfaces or defects (with the right sign in 50 of the 51 of 0.3 eV or more), 0.33 eV (12.1%) in 16 shifts between layers (with the right sign in 16 of the 16 of 0.3 eV or more) and 0.42 eV (42% of a typical shift of 1 eV) in 38 lines counted from another element's or from a metal's Fermi level. Our marks are 25% with nine right signs in ten for each of the first two groups, and 0.5 eV for the third. By those, the first misses. Without GeO₂'s values, whose miss led us to change Ge's PAW file, the first group was 0.29 eV (26.6%) off, and the first misses. 49 more measured values have no calculated one. A measured peak's assignment to a bonding is itself often inferred, and some were measured on another shell, as Ga's and Ge's 3d. Of the shifts in the first two groups, W's 3 were 0.08 eV (22%) off, too small; O's 12 were 0.50 eV (32.1%) off. As a test of the frozen core, HSE06's shifts between gas molecules were set against all-electron ΔSCF in PySCF: N 1s was, on average over 5 shifts, 0.07 eV (2%) off; Zr 3d was, in one shift, 0.09 eV (4%) too large; W 4f was, in one shift, 0.20 eV (5%) too large; O 1s was, on average over 15 shifts, 0.02 eV (1%) off. The oxide's binding energies include this model's interface dipole, and are probably too high: against 18 measurements, such stacks' barriers for electrons in our DFT code's HSE06 were 0.8 eV off on average (25%) with oxidised interfaces and 1.3 eV (42%) with stoichiometric ones, mostly too low. In r²SCAN, in two stacks on Ru, a 4 × 4 mesh of k-points lowered the metal's line by 0.12 to 0.13 eV, which can be most of a metal atom's shift, and six of the oxide's by up to 0.06 eV (6% of a shift of 1 eV). In four stacks, twice the area moved eight of the oxide's lines by −0.07 to +0.12 eV. It raised most those whose hole draws part of an electron into the oxide, as happens where the barrier is low. ", "notes": ["With the defect, N275 lies 2.3 Å from the site of O83, on which it was put; 8 bonds beyond the defect's own atoms have formed or broken, so the changes include a rearrangement of the stack.", "No value is given where the hole and its periodic images pull an empty level of the oxide down to the Fermi level, and so draw electrons from the metal, which sudden photoemission need not do. That is so in r²SCAN, LAK and PBEsol for Zr212 in the clean stack.", "A hole within 3.5 Å of the metal can take much of an electron from it. Its value is then that of this well-screened state, which lies up to about 1 eV under the poorly screened one, may hold only part of the line's intensity, and doesn't count in a mean line. That is so in r²SCAN, LAK and PBEsol for Zr94 in the clean stack, Zr96 in the clean stack and Zr94 with the defect."], "conventions": "A shift is positive where the binding energy is higher, and counts from a layer's mean line in the clean stack: Zr 3d and O 1s from that of the orthorhombic Hf₀.₅Zr₀.₅O₂ and W 4f from that of the electrode. A mean line is that of the layer's regular inner atoms, with their mean initial state and the mean screening of up to three of them. In the oxide they are those 3 to 5.5 Å from the metal, which screens them more than it would a thick film, and so unevenly that this zero is uncertain by a few tenths of an eV. A shift's initial-state part is that of the core's Kohn–Sham level in the ground state, and its final-state part is the rest, which comes from how the hole is screened. Each binding energy is calculated as a difference from the same line in a gas, and put on an absolute scale by the measured N 1s at 405.56 eV in NH₃ (as given in Huang, J. Chem. Theory Comput., 20, 7990, 2024), W 4f₇/₂ at 37.92 eV in W(CO)₆ (as given in Chen, Lawrence Berkeley Laboratory preprint LBL-11443, 1980) and O 1s at 539.9 eV in H₂O (as given in Huang, J. Chem. Theory Comput., 20, 7990, 2024). A shift uses no measured value. Bader charges are our DFT code's, in r²SCAN, without the hole. Atoms keep their numbers in the clean stack. A depth counts from the plane that divides two layers, which an interface's own atoms can lie on either side of. Added atoms follow the last. A change is an atom's binding energy with the defect, less its own in the clean stack. Places in Å count from the defect's centre, with z across the layers.", "mean_lines_of_the_clean_stack": [{"line": "W 4f", "layer": "electrode", "inner_atoms": 26, "of_which_a_hole_counts_in_the_mean": 1, "shift_eV": "the zero", "W 4f₇/₂ binding energy from the Fermi level, eV": {"r²SCAN": 30.98, "LAK": 31.03, "PBEsol": 31.05}, "standard_deviation_of_their_initial_state_shifts_in_PBEsol_eV": 0.02}, {"line": "Zr 3d", "layer": "orthorhombic Hf₀.₅Zr₀.₅O₂", "inner_atoms": 5, "of_which_a_hole_counts_in_the_mean": 0, "shift_eV": "the zero", "standard_deviation_of_their_initial_state_shifts_in_PBEsol_eV": 0.2}, {"line": "O 1s", "layer": "orthorhombic Hf₀.₅Zr₀.₅O₂", "inner_atoms": 40, "of_which_a_hole_counts_in_the_mean": 3, "shift_eV": "the zero", "O 1s binding energy from the Fermi level, eV": {"r²SCAN": 530.7, "LAK": 530.65, "PBEsol": 530.83}, "standard_deviation_of_their_initial_state_shifts_in_PBEsol_eV": 0.27, "part of the line that is screening by the other layers, in the continuum model, eV": -0.27}], "the_same_atoms_in_the_clean_stack": [{"atom": "Zr94", "place": "3.1 Å into the orthorhombic Hf₀.₅Zr₀.₅O₂ from the electrode's outer plane at interface 1", "bonds_angstrom": {"O83": 2.043, "O84": 2.091, "O262": 2.093, "O114": 2.093, "O104": 2.134, "O113": 2.232, "O100": 2.326}, "bader_charge": 2.65, "Zr 3d binding energy from the Fermi level, less that of gaseous ZrF₄ from the vacuum, eV": {"r²SCAN": -9.32, "LAK": -9.19, "PBEsol": -9.31}, "its_gain_of_electrons_with_the_hole_in_r²SCAN": 0.63}, {"atom": "W67", "place": "0.3 Å outside the electrode's outer plane at interface 1", "bonds_angstrom": {"O83": 2.126, "O265": 2.158, "O85": 2.16, "W55": 2.708, "W56": 2.835, "W62": 2.928, "W71": 3.028, "W77": 3.045, "W53": 3.078, "W41": 3.371}, "bader_charge": 1.04, "W 4f shift, eV": {"r²SCAN": 0.58, "LAK": 0.57, "PBEsol": 0.58}, "parts_of_PBEsol's_shift_eV": {"initial_state": 0.82, "final_state": -0.24}, "W 4f₇/₂ binding energy from the Fermi level, eV": {"r²SCAN": 31.56, "LAK": 31.61, "PBEsol": 31.63}}, {"atom": "O85", "place": "1.7 Å into the orthorhombic Hf₀.₅Zr₀.₅O₂ from the electrode's outer plane at interface 1", "bonds_angstrom": {"Zr96": 1.985, "W67": 2.16, "Zr95": 2.315, "W74": 2.64}, "bader_charge": -1.28, "O 1s shift, eV": {"r²SCAN": -0.73, "LAK": -0.78, "PBEsol": -0.63}, "parts_of_PBEsol's_shift_eV": {"initial_state": -0.04, "final_state": -0.59}, "O 1s binding energy from the Fermi level, eV": {"r²SCAN": 529.97, "LAK": 529.87, "PBEsol": 530.2}, "its_gain_of_electrons_with_the_hole_in_r²SCAN": -0.02}], "with_the_defect": [{"place": "in the electrode's outer plane at interface 1", "new_bonds_angstrom": {"W55–N275": 2.2, "W56–N275": 2.18, "W67–N275": 1.93, "W71–N275": 1.95, "W72–O265": 2.11, "Zr90–O265": 2.57, "Zr95–O114": 2.74}, "broken_bonds_angstrom": {"W67–W71": 3.88, "W67–O265": 4.21, "W74–O85": 3.47, "Zr90–O109": 3.07, "Zr96–O115": 3.03}, "atoms_with_a_hole": [{"atom": "N275", "which": "added", "place": "in the electrode's outer plane at interface 1", "bonds_angstrom": {"W67": 1.931, "W71": 1.95, "W56": 2.179, "W55": 2.201}, "bader_charge": -1.49, "N 1s binding energy from the Fermi level, eV": {"r²SCAN": 397.51, "LAK": 397.41, "PBEsol": 397.8}}, {"atom": "Zr94", "which": "3.5 Å from the defect's centre", "place": "3.2 Å into the orthorhombic Hf₀.₅Zr₀.₅O₂ from the electrode's outer plane at interface 1", "bonds_angstrom": {"O84": 2.031, "O104": 2.033, "O114": 2.036, "O262": 2.084, "O113": 2.125, "O100": 2.236}, "bader_charge": 2.61, "Zr 3d binding energy from the Fermi level, less that of gaseous ZrF₄ from the vacuum, eV": {"r²SCAN": -9.28, "LAK": -9.21, "PBEsol": -9.24}, "its_gain_of_electrons_with_the_hole_in_r²SCAN": 0.81, "change_eV": {"r²SCAN": 0.04, "LAK": -0.02, "PBEsol": 0.07}, "parts_of_PBEsol's_change_eV": {"initial_state": 0.26, "final_state": -0.19}}, {"atom": "W67", "which": "bonded to the added N", "place": "in the electrode's outer plane at interface 1", "bonds_angstrom": {"N275": 1.931, "O85": 2.029, "W62": 2.571, "W53": 2.702, "W74": 2.985, "W77": 3.071, "W41": 3.326, "W68": 3.468}, "bader_charge": 0.83, "W 4f shift, eV": {"r²SCAN": 0.37, "LAK": 0.39, "PBEsol": 0.33}, "parts_of_PBEsol's_shift_eV": {"initial_state": 0.46, "final_state": -0.13}, "W 4f₇/₂ binding energy from the Fermi level, eV": {"r²SCAN": 31.36, "LAK": 31.43, "PBEsol": 31.38}, "change_eV": {"r²SCAN": -0.2, "LAK": -0.18, "PBEsol": -0.25}, "parts_of_PBEsol's_change_eV": {"initial_state": -0.36, "final_state": 0.11}}, {"atom": "O85", "which": "3.1 Å from the defect's centre", "place": "2.2 Å into the orthorhombic Hf₀.₅Zr₀.₅O₂ from the electrode's outer plane at interface 1", "bonds_angstrom": {"W67": 2.029, "Zr95": 2.12, "Zr96": 2.147}, "bond_angles_degrees": [111, 117, 121], "bader_charge": -1.35, "O 1s shift, eV": {"r²SCAN": -0.04, "LAK": -0.05, "PBEsol": -0.03}, "parts_of_PBEsol's_shift_eV": {"initial_state": 0.61, "final_state": -0.64}, "O 1s binding energy from the Fermi level, eV": {"r²SCAN": 530.67, "LAK": 530.6, "PBEsol": 530.8}, "its_gain_of_electrons_with_the_hole_in_r²SCAN": -0.03, "change_eV": {"r²SCAN": 0.7, "LAK": 0.73, "PBEsol": 0.6}, "parts_of_PBEsol's_change_eV": {"initial_state": 0.65, "final_state": -0.05}}], "near_atoms_angstrom": {"N275": [0.0, 0.0, 0.0], "W67": [1.19, 1.51, 0.15], "W71": [-1.07, -1.62, -0.08], "W56": [-1.34, 0.81, -1.52], "W55": [1.25, -0.93, -1.55], "O262": [-1.92, -1.54, 1.67], "O85": [1.71, 1.54, 2.11], "O84": [0.51, -2.65, 1.65], "Zr94": [-0.41, -1.58, 3.1], "W41": [0.83, 1.28, -3.15], "W68": [-1.95, 2.98, 0.03], "O265": [-2.8, 1.71, 1.48], "W77": [3.58, -0.41, -0.11], "W70": [1.46, -3.29, -0.11], "W45": [-1.01, -1.41, -3.19], "W72": [-3.64, 0.45, 0.0], "O261": [3.13, -1.48, 1.62]}, "PBEsol's initial-state changes of the near atoms' lines, with no hole, eV": {"W67 4f": -0.36, "W71 4f": 0.14, "W56 4f": 0.43, "W55 4f": 0.43, "O262 1s": 0.12, "O85 1s": 0.65, "O84 1s": 0.17, "Zr94 3d": 0.26, "W41 4f": 0.07, "W68 4f": -0.02, "O265 1s": 0.34, "W77 4f": 0.13, "W70 4f": 0.06, "W45 4f": 0.08, "W72 4f": 0.33, "O261 1s": 0.12}}], "agreement_of_the_functionals_on_the_changes": {"margin": 0.1, "all methods": {"on_each_atom's_sign": {"agree": 2, "disagree": 0, "too_close_to_tell": 1}, "on_each_pair's_order": {"agree": 3, "disagree": 0}}, "LAK against r²SCAN": {"on_each_atom's_sign": {"agree": 2, "disagree": 0, "too_close_to_tell": 1}, "on_each_pair's_order": {"agree": 3, "disagree": 0}, "mean_difference": -0.00333, "mean_absolute_difference_as_percent_of_the_mean_size": 11.7, "mean_absolute_difference_in_changes_between_atoms_as_percent_of_their_mean_size": 10.0}, "PBEsol against r²SCAN": {"on_each_atom's_sign": {"agree": 2, "disagree": 0, "too_close_to_tell": 1}, "on_each_pair's_order": {"agree": 3, "disagree": 0}, "mean_difference": -0.04, "mean_absolute_difference_as_percent_of_the_mean_size": 19.1, "mean_absolute_difference_in_changes_between_atoms_as_percent_of_their_mean_size": 14.4}}, "median minutes for one hole on 32 CPUs, with each functional starting from the last one's orbitals": {"PBEsol": 19.7, "r²SCAN": 15.8, "LAK": 17.7}, "run_times": ["single points of the ground state in VASP, in PBEsol, then r²SCAN, then LAK, 2 runs (274 atoms): 1,960 to 2,642 s each on 32 vCPUs (AMD EPYC).", "single points with a core hole in VASP, in PBEsol, then r²SCAN, then LAK, 13 runs (274 atoms): 1,632 to 7,012 s each on 32 vCPUs (AMD EPYC, Intel Xeon)."]}